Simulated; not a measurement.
{"formula": "EuPd2Cu3", "space_group": "P6/mmm", "property": "relaxed structure and formation energy", "method": {"name": "r²SCAN", "program": "dft", "known_error": "On alloys and other crystals with few anions or none in our tests, it missed measured formation enthalpies by 0.05 eV per atom and volumes by 1.5% on average. Its competing phases and elements may have used any of our builds. Put on one zero, their energies agreed within 0.13 meV per atom in nine of ten, but about one magnetic run in fifty ended in another state."}, "notes": ["A learned potential took the relaxation's first steps, and DFT finished it. No distortion of lower symmetry was looked for, except any that an order of spins or orbitals brings, so the crystal may be unstable against one.", "The hull is built from a list of measured and predicted phases of these elements, in the same method. Most of those were relaxed by a learned potential and then loosely by DFT, which in a few left the potential's cell as it was.", "In our tests the cohesive energies of 22 transition metals missed by 0.4 eV per atom on average, and a compound carries its elements' errors in proportion.", "The states at the Fermi level are averaged over about 0.1 eV.", "The relaxed crystal is itself among the listed phases, one from the Materials Project.", "r²SCAN puts Eu's filled 4f levels too high, which narrows the gap of a compound of divalent Eu or closes it, and its volume can be 5% too small. It also binds trivalent Eu too weakly, by about 0.6 eV for each Eu atom beyond its usual error, in our test against measurement.", "r²SCAN can choose the wrong magnetic order in a metal."], "caution": "Some of these results are doubtful; see the notes after them.", "structure": {"cell": {"a": 5.172, "c": 4.236}, "sites": [["Eu", "1a", 0, 0, 0], ["Pd", "2c", "1/3", "2/3", 0], ["Cu", "3g", 0.5, 0, 0.5]], "relaxed_in": "r²SCAN", "before_relaxation": {"source": "a calculated one from the Materials Project", "space_group": "P6/mmm", "cell": {"a": 5.208, "c": 4.303}, "sites": [["Eu", "1a", 0, 0, 0], ["Pd", "2c", "1/3", "2/3", 0], ["Cu", "3g", 0.5, 0, 0.5]]}}, "values": {"formation_energy_eV_per_atom": -0.358, "energy_above_hull_meV_per_atom": 28, "cohesive_energy_eV_per_atom": 4.04, "band_gap_eV": 0.0, "states_at_fermi_level_per_eV_per_atom": 0.79, "unenhanced_sommerfeld_coefficient_mJ_per_K2_per_mol_of_atoms": 1.86, "density_g_per_cm3": 9.4, "volume_Å3_per_atom": 16.35, "magnetic_order": "ferromagnetic", "kind_of_order_is_decided_in_this_method": false, "net_moment_μB_per_formula_unit": 6.84, "dimensions_of_bonding": 3, "is_polar": false, "nearest_neighbours_Å": {"Cu–Cu": 2.59, "Pd–Cu": 2.59, "Eu–Pd": 2.99}, "neighbours": {"Eu": "6 Pd at 2.99 Å and 12 Cu at 3.34 Å", "Pd": "6 Cu at 2.59 Å, 3 Eu at 2.99 Å and 3 Pd at 2.99 Å", "Cu": "4 Cu at 2.59 Å, 4 Pd at 2.59 Å and 4 Eu at 3.34 Å [icosahedron]"}, "lowest_mixture_of_other_formulas": [{"formula": "EuPd2", "space_group": "Fd-3m", "share_of_atoms": 0.5, "formation_energy_eV_per_atom": -0.749, "structure_is_from": "the Materials Project"}, {"formula": "Cu", "share_of_atoms": 0.5}], "energy_above_that_mixture_meV_per_atom": 17}, "notes_on_the_results": {"notes": ["The formation energy is relative to distorted bcc Eu (antiferromagnetic in r²SCAN), fcc Pd (ferromagnetic in r²SCAN, unlike the real metal; the moments lower that metal by about 10 meV per Pd atom) and fcc Cu.", "The crystal lies 28 meV per atom above another structure of this formula, one built by analogy with a form of LaCu₃Al₂, in space group Cmmm. That structure has a formation energy of −0.386 eV per atom and 16.3 Å³ per atom, and is listed with 6 atoms in its primitive cell. On its own mesh of k-points, that structure's gap is zero in r²SCAN.", "The magnetic order is undecided, since the lowest states are too close to rank with confidence."]}, "run_times": {"relaxation_and_ground_state": ["The learned potential PET-OMat, first guess at the structure, which DFT may not use (6 atoms): 9 s on 4 vCPUs (AMD EPYC).", "r²SCAN single point, 7 runs (spin-polarised): from 17 s (6 atoms, 432 k-points, light settings) to 38 s (6 atoms, 1,200 k-points) on 4 vCPUs (Intel Xeon), summing to 2.8 min.", "r²SCAN single point, 3 runs (12 atoms, spin-polarised): from 13 s (240 k-points, light settings) to 26 s (216 k-points, light settings) on 16 vCPUs, summing to 54 s.", "r²SCAN relaxation (6 atoms, 441 k-points, spin-polarised, 6 steps): 34 s on 4 vCPUs (Intel Xeon).", "r²SCAN single point with band energies (6 atoms, 1,200 k-points, bands at 209 k-points, spin-polarised): 19 s on 16 vCPUs (Intel Xeon).", "Together these used 34 vCPU-minutes."]}}